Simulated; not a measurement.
{"formula": "La2IrSn2", "space_group": "C2/m", "property": "Bader charges", "method": {"name": "r²SCAN, with Bader's analysis of the density", "program": "our DFT code", "known_error": "In our tests on over 100 crystals, our DFT code's and VASP's mean charges of an element differed by 0.01 e in the median, and by about 0.3 e at most, in perchlorates, where our DFT code's match a calculation with all the electrons."}, "notes": ["Sites are numbered by element in the order of the structure's list, and are given only where an element's atoms differ by 0.05 e or more.", "A Bader charge is not an oxidation state: in a salt it's usually smaller, and in an alloy it also counts how the atoms share the space.", "Our own script averages the atoms' charges, and gives any maximum of the density on a bond between two like atoms of a non-metal or metalloid to those atoms.", "Electrons between the atoms, as in an electride, count as an atom's unless the density has a maximum there.", "The values leave out spin–orbit coupling."], "values": {"mean_charges_e": {"La": 1.44, "Ir": -1.66, "Sn": -0.61}, "charges_of_unlike_sites_e": {"Sn1": -0.16, "Sn2": -1.05}, "mean_basin_volumes_Å3": {"La": 24.2, "Ir": 28.3, "Sn": 29.9}}, "structure": {"cell": {"a": 11.556, "b": 4.624, "c": 11.407, "beta": 116.37}, "sites": [["La", "4i", 0.0015, 0, 0.1676], ["La", "4i", 0.1927, 0, 0.6291], ["Ir", "4i", 0.2736, 0, 0.1722], ["Sn", "4i", 0.3347, 0, 0.9521], ["Sn", "4i", 0.4833, 0, 0.6206]], "relaxed_in": "r²SCAN", "starting_structure": "a calculated one from the Alexandria database"}, "ground_state": {"method": "r²SCAN", "program": "our DFT code", "energy_above_hull_meV_per_atom": 19, "magnetic_order": "none"}, "run_times": {"this_property": ["Our DFT code, r²SCAN single point with Bader charges (10 atoms, 384 k-points): 23 s on 16 vCPUs (AMD EPYC)."]}}